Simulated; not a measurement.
{"formula": "Sr4GeN4", "space_group": "C2/c", "property": "electronic permittivity and Born charges", "method": {"name": "HSE06 perturbation theory, with the ions held, on the structure from r²SCAN", "program": "dft", "known_error": "In our tests of HSE06 on 19 crystals without moments, the electronic permittivity was typically 2% from the measured one, and at worst 35% too low."}, "notes": ["The indices and the reflectance, at normal incidence, hold well below the gap and above the vibrations, and the polarisability is by Clausius and Mossotti's relation. A single permittivity is a mean over directions, and the single index and the reflectance follow from the mean electronic permittivity. The principal indices are listed lowest first, and the birefringence is their spread.", "Tensors have x along a and y in the plane of a and b, and a Born tensor is that of the atom at its site's listed position, with a row for each direction of the field. An element's sites are numbered in the structure's order.", "The structure's stability wasn't tested in HSE06.", "The remaining notes are on the crystal's structure and ground state.", "The gap in r²SCAN is typically 20 to 30% too narrow, by our tests."], "caution": "Some of these results are doubtful; see the notes after them.", "values": {"electronic_permittivity": 5.31, "refractive_index": 2.3, "principal_refractive_indices": [2.276, 2.3, 2.336], "birefringence": 0.06, "reflectance_below_the_gap": 0.156, "electronic_polarisability_Å3_per_formula_unit": 23.0, "electronic_permittivity_tensor": [[5.24, 0, -0.11], [0, 5.29, 0], [-0.11, 0, 5.4]], "born_charges_e": [{"site": "Sr1", "mean": 2.16, "tensor": [[2.37, 0.04, -0.24], [0.03, 2.15, 0.15], [-0.38, 0.07, 1.95]]}, {"site": "Sr2", "mean": 2.37, "tensor": [[2.08, -0.21, 0.16], [-0.24, 2.42, 0.02], [0.19, -0.07, 2.62]]}, {"site": "Ge", "mean": 2.74, "tensor": [[2.82, 0, 0.3], [0, 2.78, 0], [0.25, 0, 2.63]]}, {"site": "N1", "mean": -2.99, "tensor": [[-2.86, 0.29, 0.31], [0.21, -3.04, -0.51], [0.22, -0.56, -3.06]]}, {"site": "N2", "mean": -2.92, "tensor": [[-3.0, -0.47, -0.38], [-0.47, -2.92, -0.43], [-0.15, -0.19, -2.83]]}]}, "structure": {"cell": {"a": 6.715, "b": 11.905, "c": 8.501, "beta": 105.75}, "sites": [["Sr", "8f", 0.1488, 0.1128, 0.4424], ["Sr", "8f", 0.2348, 0.3538, 0.1332], ["Ge", "4e", 0, 0.6247, 0.25], ["N", "8f", 0.0474, 0.27, 0.5921], ["N", "8f", 0.2461, 0.4602, 0.8397]], "relaxed_in": "r²SCAN", "starting_structure": "a calculated one from the Materials Project"}, "ground_state": {"method": "r²SCAN", "program": "dft", "energy_above_hull_meV_per_atom": 24, "magnetic_order": "none"}, "notes_on_the_results": {"notes": ["Those differ slightly, which adds to the error of any difference between the runs, and can by itself fail a check.", "The field's k-mesh was a little too coarse. So HSE06's response is corrected by two thirds of the change that r²SCAN shows from that mesh to a converged one, since HSE06's electronic permittivity changed by about that share in our tests. Uncorrected, the mean electronic permittivity is 5.22.", "Where the gap without exact exchange is narrow or closed, as it is here, HSE06's electronic permittivity can be far off.", "The remaining notes are on the crystal's structure and ground state.", "The crystal lies 24 meV per atom above another structure of this formula, one from OQMD in space group P2_1/c."]}, "run_times": {"this_property": ["HSE06 single point (18 atoms, 18 k-points): 31 s on 16 vCPUs (Intel Xeon).", "HSE06 DFPT permittivity and Born charges with their ground state (18 atoms, 18 k-points): 13 min on 16 vCPUs (Intel Xeon).", "r²SCAN DFPT permittivity and Born charges with their ground state (18 atoms, 18 k-points): 55 s on 16 vCPUs (Intel Xeon).", "r²SCAN DFPT permittivity and Born charges with their ground state (18 atoms, 48 k-points, further k-points of its own for the field's response): 69 s on 16 vCPUs (AMD EPYC).", "Together these used 4.1 vCPU-hours."]}}